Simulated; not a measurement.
{"formula": "C16H11Cl3O5", "space_group": "P-1", "property": "orbital make-up of the electronic states", "method": {"name": "r²SCAN+rVV10, with Löwdin's projections of the states", "program": "our DFT code", "known_error": "In our tests on 61 crystals, our DFT code and VASP agreed within 0.05 eV on a centre and 1 point on a share nine times in ten, but another choice of orbitals often changes a share by 10 to 60% of itself, and typically moves a centre by 0.1 eV, or by 0.3 for an early metal's d and 0.7 for a metal's p."}, "notes": ["Our DFT code projects the states on free atoms' orbitals, made orthogonal by Löwdin's method, and our own script averages over energy, so counts and shares are approximate.", "A shell's centre is the mean energy of the middle 80% of its filled states, over all its element's atoms, and its marks are the means around their 10% and 90% points. Its count includes its share of the bonds, so a formally empty shell has one too.", "Energies are from the valence-band top, and states are counted down to −12 eV. A shell may have gaps between its marks, so its centre is a mean and needn't be a level. Weight in a distant band can pull a mark far out, and the centre too.", "The shares of the highest filled and the lowest empty state are means over any states that are degenerate with them. Those within 0.3 eV can differ, since a flatter band nearby can outweigh that state.", "The rest of the states lies in shells that aren't named, such as most elements' outer s, or in no orbital, as between the atoms."], "caution": "Some of these results are doubtful; see the notes after them.", "structure": {"cell": {"a": 6.922, "b": 7.966, "c": 14.288, "alpha": 74.59, "beta": 80.69, "gamma": 88.94}, "sites": [["C", "2i", 0.0145, 0.1977, 0.3503], ["C", "2i", 0.0104, 0.7256, 0.4617], ["C", "2i", 0.0222, 0.6898, 0.369], ["C", "2i", 0.0253, 0.1578, 0.261], ["C", "2i", 0.1222, 0.849, 0.889], ["C", "2i", 0.1279, 0.8021, 0.7939], ["C", "2i", 0.1283, 0.2643, 0.6862], ["C", "2i", 0.15, 0.7173, 0.613], ["C", "2i", 0.1577, 0.1917, 0.5033], ["C", "2i", 0.166, 0.6787, 0.5186], ["C", "2i", 0.1742, 0.1467, 0.4082], ["C", "2i", 0.2894, 0.7181, 0.7584], ["C", "2i", 0.2926, 0.184, 0.6497], ["C", "2i", 0.301, 0.6721, 0.67], ["C", "2i", 0.3076, 0.1487, 0.5577], ["C", "2i", 0.4536, 0.6858, 0.138], ["H", "2i", -0.005, 0.062, 0.0994], ["H", "2i", 0.1162, 0.2917, 0.7572], ["H", "2i", 0.1529, 0.0919, 0.235], ["H", "2i", 0.261, 0.9102, 0.8908], ["H", "2i", 0.1013, 0.732, 0.9509], ["H", "2i", 0.2663, 0.5875, 0.3816], ["H", "2i", 0.4111, 0.6876, 0.7987], ["H", "2i", 0.4369, 0.0877, 0.53], ["H", "2i", 0.4597, 0.6485, 0.2161], ["H", "2i", 0.4428, 0.5692, 0.5771], ["H", "2i", 0.4666, 0.927, 0.324], ["O", "2i", 0.1757, 0.6099, 0.3325], ["O", "2i", 0.3157, 0.0656, 0.3806], ["O", "2i", 0.3163, 0.6038, 0.4868], ["O", "2i", 0.4341, 0.142, 0.705], ["O", "2i", 0.4574, 0.5851, 0.6424], ["Cl", "2i", 0.3198, 0.5232, 0.1103], ["Cl", "2i", 0.3016, 0.2939, 0.9264], ["Cl", "2i", 0.3359, 0.8874, 0.1097]], "relaxed_in": "r²SCAN+rVV10", "starting_structure": "a measured one from the Crystallography Open Database"}, "values": {"filled_shells": {"C 2p": {"electrons_per_atom": 2.6, "centre_eV": -5.11, "lower_mark_eV": -9.2, "upper_mark_eV": -0.9}, "H 1s": {"electrons_per_atom": 0.6, "centre_eV": -6.02, "lower_mark_eV": -10.3, "upper_mark_eV": -3.2}, "O 2p": {"electrons_per_atom": 4.6, "centre_eV": -4.46, "lower_mark_eV": -8.9, "upper_mark_eV": -0.9}, "Cl 3p": {"electrons_per_atom": 5.1, "centre_eV": -3.23, "lower_mark_eV": -6.8, "upper_mark_eV": -1.8}}, "shares_within_0.3_eV_of_the_valence_band_top_percent": {"C 2p": 72, "O 2p": 26, "the rest": 1}, "shares_within_0.3_eV_of_the_conduction_band_bottom_percent": {"C 2p": 72, "O 2p": 25, "the rest": 2}, "shares_of_the_highest_filled_state_percent": {"C 2p": 71, "O 2p": 28, "the rest": 1}, "shares_of_the_lowest_empty_state_percent": {"C 2p": 73, "O 2p": 25, "H 1s": 1, "the rest": 2}}, "ground_state": {"method": "r²SCAN+rVV10", "program": "our DFT code", "energy_above_hull_meV_per_atom": 233, "magnetic_order": "none"}, "notes_on_the_results": {"notes": ["What a shell has below the lowest energy that is counted, as in the 2s bands of N, O and F, is left out, so its count can be short. That limit may run through a band here, so the marks and centres of H 1s may depend on it.", "The remaining notes are on the crystal's structure and ground state.", "In our tests on crystals of molecules, so narrow a gap in r²SCAN+rVV10 was typically 25 to 40% narrower than HSE06's, which may itself be too narrow."]}, "run_times": {"this_property": ["Our DFT code, r²SCAN+rVV10 single point with density of states (70 atoms, 48 k-points, 256-point k-mesh for the density of states): 5.5 min on 16 vCPUs (Intel Xeon)."]}}